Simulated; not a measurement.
{"formula": "RbCdInF6", "space_group": "Imma", "property": "Bader charges", "method": {"name": "r²SCAN, with Bader's analysis of the density", "program": "our DFT code", "known_error": "In our tests on over 100 crystals, our DFT code's and VASP's mean charges of an element differed by 0.01 e in the median, and by about 0.3 e at most, in perchlorates, where our DFT code's match a calculation with all the electrons."}, "notes": ["A Bader charge is not an oxidation state: in a salt it's usually smaller, and in an alloy it also counts how the atoms share the space.", "Our own script averages the atoms' charges, and gives any maximum of the density on a bond between two like atoms of a non-metal or metalloid to those atoms.", "The remaining notes are on the crystal's structure and ground state.", "The gap of a halide in r²SCAN is typically 25 to 35% too narrow, by our tests."], "values": {"mean_charges_e": {"Rb": 0.95, "Cd": 1.51, "In": 2.2, "F": -0.78}, "mean_basin_volumes_Å3": {"Rb": 31.4, "Cd": 14.5, "In": 11.1, "F": 17.2}}, "structure": {"cell": {"a": 7.651, "b": 7.99, "c": 11.294}, "sites": [["Rb", "4e", 0, 0.25, 0.5858], ["Cd", "4c", 0.25, 0.25, 0.25], ["In", "4a", 0, 0, 0], ["F", "4e", 0, 0.25, 0.3398], ["F", "4e", 0, 0.25, 0.9449], ["F", "16j", 0.1965, 0.0418, 0.1212]], "relaxed_in": "r²SCAN", "starting_structure": "a calculated one from the Alexandria database"}, "ground_state": {"method": "r²SCAN", "program": "our DFT code", "energy_above_hull_meV_per_atom": 56, "magnetic_order": "none"}, "notes_on_the_results": {"notes": ["The basins leave out 7% of the cell, where the density is under 0.001 electrons per bohr³."]}, "run_times": {"this_property": ["Our DFT code, r²SCAN single point with Bader charges (18 atoms, 5×5×5 k-mesh): 52 s on 4 vCPUs (Intel Xeon)."]}}